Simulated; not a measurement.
{"formula": "Sc2Zn2Ge3", "space_group": "C2/m", "property": "optical response and colour of a metal", "method": {"name": "r²SCAN", "program": "dft", "known_error": "In our tests on 21 metals, its reflectance near 633 nm missed the measured one by 4 percentage points in the median, but by 19 to 28 in copper, TiN and AuAl₂, and in an earlier test by 38 in VN."}, "notes": ["The spectrum is that of independent particles, without local fields or spin–orbit coupling. The free electrons' damping isn't calculated, but taken as 0.1 eV. The transitions between bands are smeared by 0.1 eV, and their lifetimes, which would smooth peaks and dips, are left out.", "A reflectance is a flat surface's at normal incidence, and the colour is that of its mirror reflection in daylight. They and ε are means over polarisations. The film is free-standing and has that mean ε, and the sunlight is AM1.5G. The sphere is far smaller than the wavelength, and a value for a range is a mean over photon energy.", "The lowest plasmon is taken as the first energy at which ε₁ rises through zero with an ε₂ under 2, or under 5 if that zero is sharp. The strongest peak of energy loss can lie far higher. Over 8 eV ε₁ often grazes zero, so the plasmon can be many eV wide, and another zero could have counted. Its energy hasn't been tested against measurement."], "structure": {"cell": {"a": 14.635, "b": 4.013, "c": 10.947, "beta": 126.53}, "sites": [["Sc", "4i", 0.0842, 0, 0.4302], ["Sc", "4i", 0.2332, 0, 0.8297], ["Zn", "4i", 0.0927, 0, 0.1668], ["Zn", "4i", 0.4554, 0, 0.1845], ["Ge", "4i", 0.1269, 0, 0.9734], ["Ge", "4i", 0.3218, 0, 0.657], ["Ge", "4i", 0.4088, 0, 0.3729]], "relaxed_in": "r²SCAN", "starting_structure": "a calculated one from the Alexandria database"}, "values": {"unscreened_plasma_energy_of_free_electrons_eV": 3.03, "least_unscreened_plasma_energy_over_polarisations_eV": 2.33, "polarisation_of_plasmon_and_onset": "in the direction in which the crystal conducts best", "lowest_plasmon_eV": 15.68, "interband_onset_eV": null, "reflectance_percent": {"450 nm": 50, "550 nm": 49, "633 nm": 53, "650 nm": 53}, "permittivity_at_633_nm": {"ε1": 2.9, "ε2": 21}, "interband_ε2": {"0.5 eV": 43, "0.75 eV": 21, "1 eV": 23, "1.25 eV": 28, "1.5 eV": 25, "2 eV": 21, "3 eV": 17, "5 eV": 9.7}, "colour_CIELAB": {"L*": 76, "a*": 2, "b*": 0, "C*": 2}, "sunlight_absorbed_by_an_opaque_piece_percent": 47, "daylight_through_a_10_nm_film_percent": 24, "width_of_hyperbolic_range_eV": 0.0, "absorption_of_a_small_sphere_in_water_um2_per_um3": {"400 to 700 nm": 13, "700 to 1350 nm": 4.8}, "mean_interband_ε2_from_800_to_2500_nm": 26}, "ground_state": {"method": "r²SCAN", "program": "dft", "energy_above_hull_meV_per_atom": 29, "magnetic_order": "none"}, "notes_on_the_results": {"notes": ["The free electrons' plasma energy is 3.03 eV (3.8 along b, 2.8 nearly perpendicular to the bc plane and 2.3 at 3° from c). The plasmon is given for light polarised in the direction in which the crystal conducts best. That polarisation's ε₁ first rises through zero at 0.95 eV, but with an ε₂ of 16 that is too damped to count as a plasmon. The lowest zero that is sharp, or has little loss, is the plasmon at 15.68 eV.", "Up to 8 eV, the mean ε₂ of the transitions between bands has a local peak of 28 at 1.2 eV. For light polarised in the direction in which the crystal conducts best, the ε₂ of the transitions between bands is already over 1 at 0.3 eV, the lowest energy that is looked at, so no onset is given. A clear window, in which it stays under 1 just above the plasmon, is looked for only where the plasmon lies under 5 eV.", "At 633 nm, depending on the polarisation, the reflectance runs from 51 to 55%, a contrast of 4 points.", "The absorption of a small sphere of it in water has no strong, clear peak between 0.5 and 5 eV, but rises to 55 μm² per μm³ by 5 eV. The sphere's plasmon needs ε₁ near −3.5 and a small ε₂.", "From 2.85 eV to 3.97 eV, ε₁ is negative for one polarisation and positive for another, and that is the widest of several such stretches. But to count as hyperbolic it has to be larger in size than ε₂ in both, and no such range is 0.05 eV wide. Within that stretch it comes nearest at 3.44 eV, where ε is −1.3 + 15i nearly perpendicular to the ab plane and 1.2 + 14i along b."]}, "run_times": {"this_property": ["r²SCAN single point with independent-particle optics (14 atoms, 240 k-points, 185 bands, k·p interpolation between the k-points): 56 s on 16 vCPUs (AMD EPYC)."]}}